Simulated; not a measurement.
{"formula": "La8GeSe7", "space_group": "Fm-3m", "property": "band gap", "method": {"name": "HSE06, without phonons or spin–orbit coupling", "program": "dft", "known_error": "In our tests HSE06 closed several narrow gaps, of up to 0.3 eV, and an optical one of 0.75 eV. A zero can also be false where the real crystal has a lower symmetry."}, "notes": ["The calculation keeps the crystal's symmetry, so it could miss a gap that needs orbitals or charges to order, or atoms to pair."], "values": {"band_gap_eV": 0.0}, "structure": {"cell": {"a": 12.213}, "sites": [["La", "8c", 0.25, 0.25, 0.25], ["La", "24e", 0.2461, 0, 0], ["Ge", "4a", 0, 0, 0], ["Se", "4b", 0.5, 0.5, 0.5], ["Se", "24d", 0, 0.25, 0.25]], "relaxed_in": "r²SCAN+rVV10", "starting_structure": "a guess, made by putting other elements into another crystal's structure, and relaxing or resizing it with learned potentials"}, "ground_state": {"method": "r²SCAN+rVV10", "program": "dft", "energy_above_hull_meV_per_atom": 1, "band_gap_eV": 0.0, "magnetic_order": "none"}, "run_times": {"this_property": ["HSE06 single point with band energies (16 atoms, 4×4×4 k-mesh, bands at 4 k-points): 64 s on 16 vCPUs (AMD EPYC)."]}}